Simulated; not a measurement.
{"formula": "NiTi(PO4)2", "space_group": "R3", "property": "magnetic ground state among collinear orders", "method": {"name": "r²SCAN+U (U = 2.4 eV on Ni and 1.4 eV on Ti)", "program": "dft", "known_error": "On oxides and halides with a U in our tests, it told rightly whether a magnet has a net moment or is an antiferromagnet in 158 of 184, missed measured ordered moments by 0.3 μB on average, and gave an order to 10 of 11 that really have none. Its competing phases and elements may have used any of our builds. Put on one zero, their energies agreed within 0.13 meV per atom in nine of ten, but about one magnetic run in fifty ended in another state."}, "notes": ["The moments are spins alone, and a site's is that within a sphere whose radius is about 0.4 of its atom's shortest bond.", "A label such as Ni1 counts that element's sites, in the structure's order.", "In our tests on oxides of divalent Mn or Ni, the gap in r²SCAN with a U was mostly too narrow, by up to 1.8 eV."], "caution": "Some of these results are doubtful; see the notes after them.", "values": {"magnetic_order": "antiferromagnetic", "kind_of_order_is_decided_in_this_method": true, "net_moment_μB_per_formula_unit": 0.0, "site_moments_μB": {"Ni1": [1.76, -1.76], "Ni2": [1.73, -1.73], "Ni3": [1.76, -1.76], "O7": [0.04, -0.04]}, "list_of_orders": [{"order": "the ground state's order (spins opposed in none of the Ni1–Ni2 pairs at 2.81 Å, all of the Ni2–Ni3 pairs at 4.96 Å, all of the Ni1–Ni3 pairs at 5.98 Å and none at 6.00 Å)", "energy_meV_per_magnetic_atom": -1.7}, {"order": "spins opposed in none of the Ni1–Ni2 pairs at 2.81 Å, none of the Ni2–Ni3 pairs at 4.96 Å, none of the Ni1–Ni3 pairs at 5.98 Å and all at 6.00 Å", "energy_meV_per_magnetic_atom": -1.6}, {"order": "spins opposed in none of the Ni1–Ni2 pairs at 2.81 Å, 1/3 of the Ni2–Ni3 pairs at 4.96 Å, 1/3 of the Ni1–Ni3 pairs at 5.98 Å and 1/3 at 6.00 Å", "energy_meV_per_magnetic_atom": -1.1}, {"order": "spins opposed in all of the Ni1–Ni2 pairs at 2.81 Å, all of the Ni2–Ni3 pairs at 4.96 Å, none of the Ni1–Ni3 pairs at 5.98 Å and none at 6.00 Å", "energy_meV_per_magnetic_atom": -0.4}, {"order": "parallel spins", "energy_meV_per_magnetic_atom": 0}]}, "structure": {"cell": {"a": 8.543, "c": 20.365}, "sites": [["Ni", "3a", 0, 0, 0], ["Ni", "3a", 0, 0, 0.1381], ["Ni", "3a", 0, 0, 0.4992], ["Ti", "3a", 0, 0, 0.3527], ["Ti", "3a", 0, 0, 0.6427], ["Ti", "3a", 0, 0, 0.8556], ["P", "9b", 0.0379, 0.6681, 0.4149], ["P", "9b", 0.0387, 0.3714, 0.9121], ["O", "9b", 0.0062, 0.1923, 0.3073], ["O", "9b", 0.0044, 0.8109, 0.8096], ["O", "9b", 0.0196, 0.1822, 0.9234], ["O", "9b", 0.0177, 0.8373, 0.4236], ["O", "9b", 0.1303, 0.4626, 0.8504], ["O", "9b", 0.1592, 0.6924, 0.3556], ["O", "9b", 0.1659, 0.6895, 0.7357], ["O", "9b", 0.1641, 0.4907, 0.2425]], "relaxed_in": "r²SCAN+U (U = 2.4 eV on Ni and 1.4 eV on Ti)", "starting_structure": "a calculated one from the Materials Project"}, "ground_state": {"method": "r²SCAN+U", "program": "dft", "energy_above_hull_meV_per_atom": 23}, "notes_on_the_results": {"notes": ["By their coarse meshes of k-points, the list's energies can be several meV off.", "Spins are parallel out to 2.81 Å, and opposed in all of the Ni2–Ni3 pairs at 4.96 Å and in all of the Ni1–Ni3 pairs at 5.98 Å.", "This is the lowest state found from 17 collinear starts. The list's distances and energies, per Ni, are from rougher runs with fewer k-points, on the structure relaxed from parallel spins. With the full k-points, and relaxed only where that promised a gain, this state lies 1.6 meV per Ni below parallel spins. Relaxing this order promised next to no gain, so its structure is the one to which the parallel start relaxed. The list leaves out further states, from −1.1 up."]}}